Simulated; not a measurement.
{"formula": "CaMnF4", "space_group": "I4/mcm", "property": "refractive index and optical absorption", "method": {"name": "r²SCAN+U by independent particles, moved to HSE06's gap, without excitons, local fields, phonons or spin–orbit coupling", "program": "our DFT code", "known_error": "We have no test on magnets, and in our tests on 54 other crystals with direct gaps over 1.2 eV, it missed the refractive index measured below the gap by 3% on average."}, "notes": ["In a magnet one shift for all transitions is crude, and those within an ion's own shell, which colour many such crystals, are missing.", "The onsets share the error of HSE06's gap. We have no test on such salts of divalent manganese, and in our tests on ten ionic halides without moments, to which it gave 4 to 6 eV, HSE06 was 1.1 to 2.6 eV narrower than the measured band gap.", "The remaining notes are on the crystal's structure and ground state.", "In our tests on five chlorides and bromides, the gap in r²SCAN with a U was up to 1.5 eV too narrow. We have tested no fluoride, whose gap may be several eV too narrow.", "r²SCAN+U can choose the wrong magnetic order, or give one to a crystal that really has none."], "caution": "The crystal's structure or ground state is in some doubt; see the notes after the results.", "values": {"refractive_index_at_long_wavelengths": 1.5, "electronic_permittivity": 2.25, "refractive_index_at_589_nm": 1.51, "birefringence_at_long_wavelengths": 0.001, "birefringence_at_589_nm": 0.001, "abbe_number": 85, "onset_of_direct_absorption_at_1_per_μm_eV": 7.05, "onset_above_band_gap_eV": 1.37, "onset_of_direct_absorption_at_10_per_μm_eV": 7.12, "direct_absorption_at_589_nm_per_μm": 0, "efficiency_of_an_ideal_solar_cell_0.5_μm_thick_by_direct_absorption_percent": 0.0}, "structure": {"cell": {"a": 5.343, "c": 10.664}, "sites": [["Ca", "4a", 0, 0, 0.25], ["Mn", "4d", 0, 0.5, 0], ["F", "16l", 0.2206, 0.7206, 0.1231]], "relaxed_in": "r²SCAN+U (U = 1.7 eV on Mn)", "starting_structure": "a calculated one from the Materials Project"}, "ground_state": {"method": "r²SCAN+U", "program": "our DFT code", "energy_above_hull_meV_per_atom": 24, "magnetic_order": "antiferromagnetic"}, "repeats": [{"of": "an absorption spectrum", "report": ["Optical spectrum by independent particles, in VASP with r²SCAN+U, on the structure that r²SCAN+U relaxed in our DFT code, without excitons, local fields, phonons or spin–orbit coupling. It takes from our DFT code what the highest bands add to ε₁. VASP's own direct gap at our DFT code's k-point is 4.46 eV, against 4.61 in our DFT code. VASP's spectrum is moved to the first run's gaps in HSE06, which weren't repeated here. VASP's usual k-meshes left some of the spectrum's values unsettled, so they are all from a denser run.", "It gives: Kane energy of the transition across the least direct gap, 0.00 eV; photon energy at which absorption reaches 1 per μm, 6.99 eV; height of the onset of absorption above the band gap, 1.31 eV; absorption coefficient at 589 nm, 0.00 per μm; refractive index at 589 nm, 1.51; birefringence at 589 nm, 0.000; electronic permittivity by independent particles, 2.24; Abbe number, 87.4; long-wave birefringence by independent particles, 0.001; limiting solar efficiency of a film 500 nm thick, 0.0%.", "What follows moves so much on a coarser k-mesh that VASP's result doesn't count as converged, and so it is set aside: spread of the onset of absorption between polarisations, 0.03 eV (none on the coarser)."]}], "notes_on_the_results": {"notes": ["Every transition is moved up by 1.18 eV, which makes the least direct gap 5.79 eV, as in HSE06. The band gap in HSE06 is 5.68 eV, and without phonons nothing is absorbed between the two.", "The transition across r²SCAN+U's least direct gap, at Γ, is forbidden or nearly so: its Kane energy 2|p|²/m is under 0.01 eV. The first transition at that point whose mean Kane energy is 1 eV or more lies 2.70 eV higher.", "Direct absorption that is under 1 per μm, but can still matter in a thick piece, begins at the least direct gap of 5.79 eV.", "Some polarisation reaches 1 per μm at 7.03 eV, and at 7.12 eV all of them do, a spread of 0.09 eV. By axis, it is first reached at 7.03 eV across c and 7.12 eV along c.", "Up to 13 eV, the mean ε₂, smoothed by 0.1 eV, has a peak of 0.23 at 7.2 eV.", "The remaining notes are on the crystal's structure and ground state.", "Another structure of this formula, one from Alexandria in space group C2/c, lies 12 meV per atom below the crystal."]}, "run_times": {"this_property": ["Our DFT code, HSE06 single point with band energies (12 atoms, 32 k-points, bands at 2 k-points, spin-polarised): 51 s on 16 vCPUs (Intel Xeon).", "Our DFT code, r²SCAN+U single point with independent-particle optics, 2 runs (12 atoms, 245 k-points, spin-polarised): 59 s (1 k-point for the optics, 43 empty bands) and 10 min (55 empty bands, k·p interpolation between the k-points) on 4 vCPUs (AMD EPYC).", "Together these used 58 vCPU-minutes."]}}